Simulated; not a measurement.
{"material": "amorphous SiO₂/largely crystalline HfO₂ with an oxide layer of 75% Eu and 25% Rb", "family": "dipole layers between amorphous silica and largely crystalline hafnia", "design": {"dopant": "Rb", "codopant": "Eu", "share": 75}, "added_cations_1e14_per_cm2": {"Eu": 5.44, "Rb": 1.81}, "method": "Learned potentials made this structure. NEP89 quenched the two films, and PET-MAD relaxed them, and then, with every mass set to 25 u, melted the middle of the stack at 5000 K, held it at 3200 K for 4.5 ps, cooled it to 1400 K in 9 ps and then to 100 K, and relaxed it. r²SCAN in VASP at 420 eV (PAW, Γ point, dipole correction) then relaxed it for up to 12 steps, towards 0.12 eV/Å. Atoms tagged 0 stayed where the potentials put them, and those tagged 2 moved as one body. A threshold shift is the vacuum step of a blank, which is the same stack with a layer of HfO₂, less this stack's. The learned potential is poor for open 4f shells, so it melted Y in place of Eu, and only the DFT relaxation tells the two apart. There Eu is trivalent, with its 4f electrons held in the core, so their levels are left out of the gap. Our DFT code has no PAW file of Eu, Gd or Yb with 4f in the core, so VASP calculated these cells. The undoped ones are our DFT code's.", "check_against_measurements": "This method missed its check: for six elements, differences between mean shifts were 0.32 V off, where 0.25 was allowed and predicting no change gives 0.44. That supports a large change's direction, and not its size. The other quantities are unchecked. No measured shift was compared for Eu. No measured shift was compared for Rb.", "limits": "There is no silicon channel, gate metal or fixed charge, and the layer was put at the interface by hand. The potentials have no explicit long-range electrostatics. PET-MAD's energies favour large dipoles more than r²SCAN's do, so it probably exaggerates differences between layers. The slab's free faces can set its gap. The melt's height is fixed by an assumed volume for each oxide, which the added thickness mostly repeats.", "note": "This is one small glass. Its step scatters from glass to glass by 0.6 to 1.2 V, depending on the layer, so only the mean of many is a prediction. A state's shares are of its weight inside VASP's PAW spheres, and another division would give other shares.", "zero_of_the_shifts": "The blank only adds HfO₂ to HfO₂, which should shift nothing, yet its vacuum step lies 0.26 ± 0.05 V from that of the stack with no layer, for an unknown cause. So the zero of these shifts is unsure by about that much, and those from the blank were mostly more negative than the measured ones.", "threshold_shift_of_all_cells_V": {"mean": -0.809, "standard_error": 0.083, "cells": 127, "mean_from_the_stack_with_no_layer": -0.547}, "r2SCAN": {"vacuum_step_hafnia_less_silica_eV": -0.77, "slab_gap_eV": 3.853, "highest_filled_state_shares": {"O": 0.92, "Si": 0.0, "Hf": 0.07, "Eu": 0.01, "Rb": 0.0}, "lowest_empty_state_shares": {"O": 0.13, "Si": 0.0, "Hf": 0.86, "Eu": 0.01, "Rb": 0.0}, "threshold_shift_V": -0.731, "largest_force_left_eV_per_angstrom": 0.1, "dopants": {"Eu": {"effective_coordination_number": 5.21, "oxygen_bond_angstrom": 2.301, "share_of_its_oxygens_on_Si": 0.46, "share_of_its_oxygens_on_Hf": 0.62}, "Rb": {"effective_coordination_number": 8.7, "oxygen_bond_angstrom": 3.004, "share_of_its_oxygens_on_Si": 1.0, "share_of_its_oxygens_on_Hf": 0.0}}, "Si_O_Si_bridges": 39, "oxygens_on_one_Si": 18, "O_O_bonds": 0}, "structure_from_the_learned_potentials": {"cell_angstrom": [10.5, 10.5, 29.0], "elements": "O Si O O O O Si O O O Si O O O Si O O Si O Si O Si O O O Si O Si Si O Si Si O O O O Si O O O O O Si O O O O O Si Si Si Si O O O O O O O O Si O O Si Si Si O O Si O Si O O Hf O Hf Hf Hf Hf O Hf O Hf Hf O O Hf O Hf O Hf O Hf O O Hf O O O Hf O Hf O O O O O O O O O O Hf O O O O O O O O O O O Hf Hf Hf O Hf O O Hf O O O O Hf O Hf O Hf O O O Eu Eu O O O Rb Eu Eu O O Eu Rb O Eu O O O O", "tags": "010100001001101001000101011101000010001111011110110101011011111010010011112211221221121212112222111112212221122121222111122212211112121112222121111111111111111111", "positions_angstrom": [[2.121, 7.28, 5.096], [6.288, 8.761, 9.883], [10.264, 1.556, 7.831], [7.005, 9.397, 18.374], [2.691, 8.242, 7.585], [8.355, 8.876, 6.65], [4.831, 10.38, 5.98], [0.05, 10.174, 5.87], [7.155, 10.439, 12.819], [6.27, 8.581, 8.218], [0.687, 0.964, 6.607], [5.655, 2.944, 15.474], [1.502, 2.599, 9.695], [10.127, 7.461, 5.467], [1.483, 7.228, 13.998], [0.096, 8.623, 7.883], [5.405, 4.219, 6.246], [5.268, 5.961, 10.026], [1.073, 3.748, 7.436], [0.381, 2.865, 8.59], [3.674, 9.359, 5.401], [9.162, 2.859, 11.02], [3.021, 3.514, 5.573], [10.272, 0.716, 14.129], [0.8, 4.905, 5.112], [6.607, 6.051, 14.745], [6.826, 7.593, 14.381], [6.454, 4.136, 12.175], [0.868, 6.426, 5.68], [5.691, 4.641, 10.849], [1.425, 3.586, 5.86], [3.498, 0.993, 8.202], [4.831, 1.484, 5.506], [4.603, 10.494, 7.572], [7.741, 9.404, 10.377], [6.742, 6.724, 6.489], [9.913, 8.779, 6.421], [4.023, 2.496, 7.804], [3.282, 0.771, 9.745], [1.639, 4.93, 10.874], [1.736, 0.095, 12.562], [7.982, 3.738, 11.7], [6.857, 8.356, 6.732], [3.773, 6.418, 10.472], [1.928, 7.057, 12.374], [9.586, 3.376, 9.499], [6.31, 7.16, 10.345], [1.055, 6.288, 7.298], [2.231, 6.437, 10.928], [8.49, 9.397, 17.655], [1.317, 7.613, 8.188], [0.353, 10.012, 13.223], [0.813, 2.128, 5.457], [0.608, 8.621, 13.972], [2.126, 0.716, 7.35], [9.652, 9.684, 12.116], [2.696, 2.674, 12.036], [6.137, 9.443, 5.736], [8.689, 1.312, 10.98], [1.415, 7.334, 9.78], [4.711, 2.679, 14.175], [0.086, 3.023, 11.857], [6.54, 5.297, 13.258], [5.452, 5.758, 6.859], [8.207, 10.364, 11.64], [3.242, 7.932, 6.068], [4.287, 6.706, 6.252], [5.131, 9.538, 10.655], [4.372, 2.923, 6.261], [5.309, 5.519, 8.466], [1.568, 3.338, 11.146], [9.225, 0.417, 17.77], [2.805, 0.466, 18.912], [7.066, 2.501, 16.933], [2.731, 3.338, 21.883], [4.481, 4.753, 22.369], [4.177, 7.648, 16.373], [9.627, 3.803, 19.314], [4.481, 10.0, 22.382], [6.235, 5.865, 22.088], [5.993, 7.917, 19.545], [9.73, 3.335, 21.887], [0.981, 4.75, 22.369], [2.754, 9.053, 19.603], [9.827, 5.661, 18.423], [2.73, 0.613, 22.086], [9.72, 7.108, 19.834], [4.48, 8.626, 23.854], [9.866, 0.346, 19.712], [7.977, 3.377, 23.842], [9.999, 1.532, 16.02], [7.825, 5.296, 15.508], [9.732, 2.084, 23.471], [2.73, 8.587, 21.899], [4.477, 3.381, 23.84], [0.982, 9.998, 22.382], [4.937, 2.086, 19.972], [4.844, 9.402, 15.744], [3.252, 2.859, 17.601], [4.192, 4.27, 16.594], [5.568, 7.245, 17.808], [7.983, 4.75, 22.372], [0.98, 6.185, 23.9], [5.766, 1.066, 17.498], [4.481, 0.942, 23.899], [6.228, 3.34, 21.885], [6.228, 8.588, 21.899], [1.098, 4.589, 20.135], [7.988, 4.523, 20.265], [0.982, 0.94, 23.901], [0.984, 3.379, 23.84], [8.006, 0.007, 20.37], [2.731, 7.332, 23.478], [4.288, 4.663, 20.206], [7.986, 6.184, 23.902], [9.731, 0.607, 22.091], [6.233, 0.613, 22.088], [9.579, 8.744, 18.713], [7.979, 1.336, 15.605], [3.12, 5.737, 17.543], [0.965, 9.917, 20.342], [9.732, 5.863, 22.084], [9.729, 8.584, 21.897], [4.481, 6.186, 23.898], [6.093, 3.743, 19.76], [7.98, 9.998, 22.384], [6.231, 2.088, 23.47], [1.344, 7.373, 19.715], [2.711, 5.895, 19.495], [4.009, 7.336, 19.952], [5.882, 4.085, 17.786], [2.732, 2.089, 23.468], [3.022, 8.744, 17.647], [2.73, 5.865, 22.084], [0.121, 3.217, 15.172], [0.238, 2.098, 19.502], [6.221, 0.631, 19.426], [7.981, 0.939, 23.904], [9.732, 7.331, 23.478], [0.981, 8.626, 23.854], [6.233, 7.334, 23.48], [4.816, 9.729, 20.114], [7.976, 8.625, 23.856], [3.45, 3.627, 14.675], [2.701, 2.429, 19.683], [3.879, 0.487, 11.744], [2.771, 7.36, 14.925], [1.505, 1.01, 16.038], [4.038, 1.214, 14.014], [0.642, 10.296, 9.943], [6.865, 9.7, 14.884], [3.476, 0.461, 16.847], [7.778, 7.179, 20.032], [5.571, 2.905, 12.789], [1.735, 2.126, 14.05], [8.853, 6.876, 12.358], [7.459, 2.301, 19.078], [9.843, 5.093, 16.036], [9.156, 3.216, 17.366], [8.471, 8.946, 16.162], [5.159, 5.868, 15.51], [0.435, 6.103, 14.46]]}, "structure_after_r2SCAN": {"cell_angstrom": [10.5, 10.5, 29.0], "elements": "O Si O O O O Si O O O Si O O O Si O O Si O Si O Si O O O Si O Si Si O Si Si O O O O Si O O O O O Si O O O O O Si Si Si Si O O O O O O O O Si O O Si Si Si O O Si O Si O O Hf O Hf Hf Hf Hf O Hf O Hf Hf O O Hf O Hf O Hf O Hf O O Hf O O O Hf O Hf O O O O O O O O O O Hf O O O O O O O O O O O Hf Hf Hf O Hf O O Hf O O O O Hf O Hf O Hf O O O Eu Eu O O O Rb Eu Eu O O Eu Rb O Eu O O O O", "tags": "010100001001101001000101011101000010001111011110110101011011111010010011112211221221121212112222111112212221122121222111122212211112121112222121111111111111111111", "positions_angstrom": [[2.121, 7.28, 5.096], [6.417, 8.693, 9.872], [10.264, 1.556, 7.831], [7.413, 9.236, 18.268], [2.691, 8.242, 7.585], [8.355, 8.876, 6.65], [4.831, 10.38, 5.98], [0.05, 10.174, 5.87], [7.325, 10.367, 12.756], [6.27, 8.581, 8.218], [0.687, 0.964, 6.607], [5.969, 2.816, 15.38], [1.541, 2.584, 9.652], [10.127, 7.461, 5.467], [1.694, 7.18, 13.96], [0.096, 8.623, 7.883], [5.405, 4.219, 6.246], [5.345, 5.919, 10.026], [1.073, 3.748, 7.436], [0.381, 2.865, 8.59], [3.674, 9.359, 5.401], [9.279, 2.768, 11.008], [3.021, 3.514, 5.573], [10.478, 0.66, 14.081], [0.8, 4.905, 5.112], [6.859, 5.902, 14.668], [7.166, 7.423, 14.287], [6.556, 4.019, 12.104], [0.868, 6.426, 5.68], [5.777, 4.577, 10.809], [1.425, 3.586, 5.86], [3.498, 0.993, 8.202], [4.831, 1.484, 5.506], [4.603, 10.494, 7.572], [7.895, 9.306, 10.334], [6.742, 6.724, 6.489], [9.913, 8.779, 6.421], [4.023, 2.496, 7.804], [3.334, 0.748, 9.743], [1.701, 4.922, 10.836], [1.912, 0.025, 12.496], [8.066, 3.601, 11.65], [6.857, 8.356, 6.732], [3.862, 6.401, 10.456], [2.082, 7.066, 12.328], [9.615, 3.377, 9.503], [6.424, 7.094, 10.32], [1.055, 6.288, 7.298], [2.317, 6.418, 10.89], [8.904, 9.224, 17.564], [1.317, 7.613, 8.188], [0.547, 9.944, 13.192], [0.813, 2.128, 5.457], [0.857, 8.593, 13.994], [2.126, 0.716, 7.35], [9.831, 9.573, 12.101], [2.842, 2.694, 11.948], [6.137, 9.443, 5.736], [8.887, 1.2, 10.926], [1.463, 7.313, 9.77], [4.955, 2.564, 14.148], [0.198, 2.987, 11.831], [6.68, 5.148, 13.204], [5.452, 5.758, 6.859], [8.394, 10.258, 11.596], [3.242, 7.932, 6.068], [4.287, 6.706, 6.252], [5.273, 9.48, 10.638], [4.372, 2.923, 6.261], [5.309, 5.519, 8.466], [1.669, 3.325, 11.098], [9.6, 0.254, 17.679], [3.216, 0.275, 18.815], [7.376, 2.381, 16.842], [3.145, 3.179, 21.763], [4.896, 4.593, 22.249], [4.442, 7.479, 16.293], [10.023, 3.66, 19.247], [4.895, 9.84, 22.262], [6.65, 5.705, 21.968], [6.381, 7.762, 19.413], [10.144, 3.176, 21.767], [1.395, 4.591, 22.249], [3.148, 8.893, 19.502], [10.209, 5.517, 18.4], [3.145, 0.453, 21.966], [10.117, 6.984, 19.78], [4.894, 8.467, 23.734], [10.26, 0.173, 19.61], [8.391, 3.218, 23.721], [10.285, 1.444, 15.998], [8.033, 5.087, 15.432], [10.146, 1.925, 23.351], [3.144, 8.427, 21.779], [4.892, 3.221, 23.72], [1.396, 9.839, 22.262], [5.337, 1.915, 19.87], [5.126, 9.193, 15.622], [3.594, 2.694, 17.461], [4.528, 4.142, 16.538], [5.916, 7.147, 17.676], [8.397, 4.591, 22.252], [1.395, 6.025, 23.78], [6.124, 0.895, 17.376], [4.896, 0.782, 23.779], [6.642, 3.181, 21.765], [6.643, 8.428, 21.779], [1.502, 4.42, 20.05], [8.376, 4.339, 20.165], [1.396, 0.781, 23.78], [1.398, 3.22, 23.719], [8.404, -0.144, 20.259], [3.146, 7.172, 23.358], [4.701, 4.509, 20.114], [8.401, 6.025, 23.782], [10.145, 0.448, 21.971], [6.647, 0.454, 21.968], [9.995, 8.601, 18.641], [8.295, 1.209, 15.558], [3.486, 5.59, 17.5], [1.374, 9.774, 20.237], [10.147, 5.703, 21.964], [10.144, 8.425, 21.777], [4.895, 6.026, 23.778], [6.478, 3.558, 19.668], [8.394, 9.839, 22.264], [6.646, 1.929, 23.349], [1.74, 7.205, 19.649], [3.113, 5.748, 19.454], [4.416, 7.181, 19.848], [6.205, 3.934, 17.709], [3.146, 1.93, 23.348], [3.317, 8.558, 17.559], [3.144, 5.705, 21.964], [0.387, 3.154, 15.163], [0.586, 1.933, 19.364], [6.606, 0.465, 19.291], [8.396, 0.78, 23.784], [10.147, 7.171, 23.358], [1.396, 8.466, 23.734], [6.647, 7.174, 23.36], [5.223, 9.565, 20.007], [8.391, 8.465, 23.735], [3.745, 3.564, 14.635], [3.06, 2.264, 19.583], [4.082, 0.451, 11.736], [3.003, 7.238, 14.867], [1.732, 0.898, 15.98], [4.242, 1.113, 14.062], [0.798, 10.281, 9.931], [7.187, 9.562, 14.857], [3.78, 0.304, 16.678], [8.171, 7.024, 19.896], [5.698, 2.75, 12.686], [1.947, 2.105, 13.992], [9.108, 6.704, 12.245], [7.788, 2.125, 18.953], [10.093, 5.054, 16.009], [9.458, 3.082, 17.327], [8.89, 8.735, 16.081], [5.415, 5.749, 15.438], [0.644, 6.036, 14.349]]}, "run_times": ["melt and quench of 2 cells with the learned potential PET-MAD, 64 runs (162 atoms): 2,958 to 5,435 s each on 4 vCPUs (AMD EPYC, Intel Xeon).", "r²SCAN relaxation in VASP, 127 runs (162 atoms): 1,085 to 6,194 s each on 16 vCPUs (AMD EPYC, Intel Xeon).", "HSE06 single point in VASP, 4 runs (162 atoms): 1,265 to 1,934 s each on 16 vCPUs (AMD EPYC, Intel Xeon)."]}